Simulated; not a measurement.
{"formula": "La5SnSi2", "space_group": "I4/mcm", "property": "electron–phonon coupling and superconductivity", "method": {"name": "An attempt at harmonic phonons and their coupling to the electrons by linear response in r²SCAN, without spin–orbit coupling", "program": "dft", "known_error": "In our tests, several metals that have been made had an imaginary phonon in PBEsol, and of the 48 that didn't, three had one in r²SCAN."}, "notes": ["The run wasn't on the structure given, but on the one to which it relaxes again in r²SCAN without moments.", "The remaining notes are on the crystal's structure and ground state.", "r²SCAN can give a metal moments that are too large, or that the real one lacks, and can choose the wrong order."], "structure": {"cell": {"a": 8.139, "c": 14.703}, "sites": [["La", "4c", 0, 0, 0], ["La", "16l", 0.1757, 0.6757, 0.1402], ["Sn", "4a", 0, 0, 0.25], ["Si", "8h", 0.3877, 0.8877, 0]], "relaxed_in": "r²SCAN", "starting_structure": "a calculated one from the Alexandria database"}, "values": {"electron_phonon_coupling_lambda": null, "superconducting_temperature_K": null}, "ground_state": {"method": "r²SCAN", "program": "dft", "energy_above_hull_meV_per_atom": 0, "magnetic_order": "ferromagnetic"}, "notes_on_the_results": {"notes": ["No value is given. The ground state has moments, which a run in PBEsol didn't keep, and this calculation is of the crystal without them.", "In r²SCAN it has an imaginary harmonic phonon, of 5.1i meV at Γ. The crystal may distort, or be held by its atoms' own motion, or the functional may be wrong. In that phonon, La has 100% of the atoms' mean square displacement. That displacement is 96% along c. Of the mean square motion between La and its nearest neighbours (Si and Sn), 2% is along the bonds and the rest across them."]}, "run_times": {"this_property": ["r²SCAN single point (16 atoms, 3×3×3 k-mesh): 10 s on 4 vCPUs (Intel Xeon).", "r²SCAN single point (16 atoms, 200 k-points): 33 s on 16 vCPUs (Intel Xeon).", "r²SCAN relaxation (16 atoms, 75 k-points, 5 steps): 13 s on 16 vCPUs (Intel Xeon).", "r²SCAN DFPT electron–phonon coupling with its ground state, Boltzmann resistivity and Eliashberg equations, stopped early after an imaginary phonon (16 atoms, 108 k-points, 4-point q-mesh): 7.5 min on 60 vCPUs (Intel Xeon).", "Together these used 7.7 vCPU-hours."]}}